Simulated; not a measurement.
{"formula": "Ca8As5Se", "space_group": "I-4", "property": "orbital make-up of the electronic states", "method": {"name": "r²SCAN+rVV10, with Löwdin's projections of the states", "program": "our DFT code", "known_error": "In our tests on 61 crystals, our DFT code and VASP agreed within 0.05 eV on a centre and 1 point on a share nine times in ten, but another choice of orbitals often changes a share by 10 to 60% of itself, and typically moves a centre by 0.1 eV, or by 0.3 for an early metal's d and 0.7 for a metal's p."}, "notes": ["Our DFT code projects the states on free atoms' orbitals, made orthogonal by Löwdin's method, and our own script averages over energy, so counts and shares are approximate.", "A shell's centre is the mean energy of the middle 80% of its filled states, over all its element's atoms, and its marks are the means around their 10% and 90% points. Its count includes its share of the bonds, so a formally empty shell has one too.", "Energies are from the Fermi level, and states are counted down to −17 eV. A shell may have gaps between its marks, so its centre is a mean and needn't be a level. Weight in a distant band can pull a mark far out, and the centre too.", "Densities of states are of both spins, and are converged to about 5%, except beside narrow peaks and in dips. Those at the Fermi level are averaged over about 0.1 eV, so beside a steep edge they take in its tail.", "The rest of the states lies in shells that aren't named, such as most elements' outer s, or in no orbital, as between the atoms. Most metals' empty p shells aren't projected on, so their neighbours' counts and shares take in part of that weight.", "The empty d shell of Ca is projected on for the shares, and not for the counts.", "The d shell of Ca is wide enough to take in part of the neighbours' states, so its weight at the Fermi level can be too high.", "These states are calculated without spin–orbit coupling, which would split Se 4p."], "values": {"filled_shells": {"As 4s": {"electrons_per_atom": 1.8, "centre_eV": -9.33, "lower_mark_eV": -9.7, "upper_mark_eV": -8.7}, "As 4p": {"electrons_per_atom": 4.9, "centre_eV": -1.17, "lower_mark_eV": -2.4, "upper_mark_eV": -0.3}, "Se 4p": {"electrons_per_atom": 5.4, "centre_eV": -2.83, "lower_mark_eV": -3.3, "upper_mark_eV": -1.3}}, "states_at_the_fermi_level_per_eV_per_atom": 0.46, "mean_states_per_eV_per_atom_in_ranges_from_the_fermi_level": {"−1.5 to 0 eV": 0.91, "−0.3 to 0 eV": 0.72, "0 to 0.3 eV": 0.22, "0 to 1.5 eV": 0.048}, "shares_at_the_fermi_level_percent": {"As 4p": 74, "Ca 3d": 22, "Se 4p": 2, "the rest": 3}, "states_at_the_fermi_level_per_eV_per_atom_of_its_element": {"Ca 3d": 0.18, "As 4s": 0.003, "As 4p": 0.95, "Se 4p": 0.1}}, "structure": {"cell": {"a": 8.874, "c": 8.886}, "sites": [["Ca", "8g", 0.0688, 0.1781, 0.3043], ["Ca", "8g", 0.0723, 0.3187, 0.9402], ["As", "2a", 0, 0, 0], ["As", "8g", 0.1282, 0.2511, 0.6219], ["Se", "2c", 0, 0.5, 0.25]], "relaxed_in": "r²SCAN+rVV10", "starting_structure": "a calculated one from the Alexandria database"}, "ground_state": {"method": "r²SCAN+rVV10", "program": "our DFT code", "energy_above_hull_meV_per_atom": 16, "magnetic_order": "none"}, "notes_on_the_results": {"notes": ["Within 1.5 eV of the Fermi level the density of states, per eV and atom and averaged over about 0.1 eV, is highest (1.12) at −0.85 eV. It stays above half of that from −2.28 to −0.03 eV, which reaches beyond those 1.5 eV. Within 1.5 eV of the Fermi level it is lowest (0.000) at +1.40 eV.", "The remaining notes are on the crystal's structure and ground state.", "The ground state's Fermi level lies about 0.5 eV below a gap of about 1.9 eV, with 1 hole between them for every 14 atoms."]}, "run_times": {"this_property": ["Our DFT code, r²SCAN+rVV10 single point with density of states, 2 runs (14 atoms, 6×6×6 k-mesh, 11×11×11 k-mesh for the density of states): 82 to 85 s each on 16 vCPUs (AMD EPYC).", "Of these, the runs added for the analysis of the shells (methods run: r²SCAN+rVV10) used 22 vCPU-minutes.", "Of these, the runs added for the analysis of the Fermi level (methods run: r²SCAN+rVV10) used 23 vCPU-minutes.", "A calculation may also rest on runs that weren't added for it."]}}